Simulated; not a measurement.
{"formula": "CaGe2", "space_group": "R-3m", "property": "Seebeck coefficient against doping and temperature", "of": {"carriers": "electrons"}, "method": {"name": "Boltzmann equation at a constant relaxation time, on r²SCAN's bands with spin–orbit coupling", "program": "The DFT code and BoltzTraP2 26.3.1", "known_error": "In our tests on six undoped semimetals at 300 K, it had the wrong sign in four, and missed the measured coefficients by 9 to 177 μV/K. In later tests with the DFT code on ScAs and WSi₂, whose bands overlap by over 1 eV, it had the right signs, and missed their small coefficients by up to 7 μV/K. Our only test on a doped crystal whose bands overlap by over 0.1 eV in r²SCAN was Cu₃SbSe₄, which is really a semiconductor, and there it missed measured coefficients by up to 340 μV/K."}, "notes": ["Each mass is that of one parabolic band with as many electrons and the same conductivity or Seebeck coefficient. Those are of the electrons alone, and count the undoped crystal's own among them.", "The values without an axis are for grains of all orientations side by side.", "While one sign of carrier conducts, the coefficient depends on how the relaxation time changes with energy, and not on its length. The second set of values has scattering in proportion to the density of states, which in doped crystals missed measurements by more, nearly always falling short, and sometimes had the wrong sign. Among undoped semimetals it had the measured sign in CoSi, NbP, NbAs, TaAs and ScAs, but on r²SCAN's bands not in Fe₂VAl.", "Doping only moves the Fermi level in the static crystal's bands, which is crude at 10²¹ per cm³. Phonon drag and polarons are left out, and whether the crystal can be so doped or so heated isn't calculated."], "caution": "Some of these results are doubtful; see the notes after them.", "structure": {"cell": {"a": 3.974, "c": 15.719}, "sites": [["Ca", "3a", 0, 0, 0], ["Ge", "6c", 0, 0, 0.2015]], "relaxed_in": "r²SCAN", "starting_structure": "a calculated one from the Materials Project"}, "values": {"net_doping_per_cm3": [1e+18, 1e+19, 1e+20, 1e+21], "seebeck_coefficient_microvolt_per_K": {"300 K": [-25, -25, -25, -23], "600 K": [-41, -41, -43, -47], "900 K": [-51, -51, -55, -66]}, "seebeck_coefficient_with_scattering_by_density_of_states_microvolt_per_K": {"300 K": [15, 14, 8, -2], "600 K": [54, 53, 47, 9], "900 K": [65, 64, 63, 33]}, "seebeck_coefficient_by_axis_microvolt_per_K": {"a": {"300 K": [-33, -33, -33, -30], "600 K": [-58, -58, -60, -61], "900 K": [-77, -77, -80, -88]}, "c": {"300 K": [-16, -16, -17, -15], "600 K": [-24, -24, -25, -28], "900 K": [-24, -25, -27, -35]}}, "conductivity_over_relaxation_time_1e18_per_ohm_m_s": {"300 K": [71, 71, 75, 110], "600 K": [72, 72, 75, 110], "900 K": [74, 74, 77, 110]}, "conductivity_over_relaxation_time_by_axis_1e18_per_ohm_m_s": {"a": {"300 K": [54, 54, 57, 92], "600 K": [54, 55, 58, 93], "900 K": [56, 57, 60, 94]}, "c": {"300 K": [110, 110, 110, 140], "600 K": [110, 110, 110, 140], "900 K": [110, 110, 110, 130]}}, "undoped_seebeck_coefficient_microvolt_per_K": {"300 K": -25, "600 K": -41, "900 K": -51}, "undoped_seebeck_coefficient_with_scattering_by_density_of_states_microvolt_per_K": {"300 K": 15, "600 K": 54, "900 K": 65}, "undoped_seebeck_coefficient_by_axis_microvolt_per_K": {"a": {"300 K": -33, "600 K": -58, "900 K": -77}, "c": {"300 K": -16, "600 K": -24, "900 K": -24}}, "undoped_conductivity_over_relaxation_time_1e18_per_ohm_m_s": {"300 K": 71, "600 K": 72, "900 K": 74}, "undoped_conductivity_over_relaxation_time_by_axis_1e18_per_ohm_m_s": {"a": {"300 K": 54, "600 K": 54, "900 K": 56}, "c": {"300 K": 110, "600 K": 110, "900 K": 110}}, "undoped_carriers_of_each_sign_per_cm3": {"300 K": 4.5e+20, "600 K": 4.7e+20, "900 K": 5.1e+20}, "fermi_level_above_the_conduction_band_bottom_eV": {"300 K": [0.14, 0.14, 0.15, 0.26], "600 K": [0.12, 0.12, 0.14, 0.25], "900 K": [0.1, 0.1, 0.12, 0.23]}, "conductivity_mass_in_electron_masses": {"300 K": [0.43, 0.44, 0.44, 0.5], "600 K": [0.46, 0.46, 0.47, 0.52], "900 K": [0.49, 0.49, 0.49, 0.54]}, "seebeck_mass_in_electron_masses": {"300 K": [1.5, 1.5, 1.5, 1.6], "600 K": [1.6, 1.6, 1.6, 1.7], "900 K": [1.7, 1.7, 1.7, 1.8]}, "highest_power_factor_over_relaxation_time_1e10_W_per_m_K2_s": {"300 K": 5.9, "600 K": 24, "900 K": 47}, "doping_at_that_power_factor_per_cm3": {"300 K": 1e+21, "600 K": 1e+21, "900 K": 1e+21}, "seebeck_coefficient_at_that_power_factor_microvolt_per_K": {"300 K": -23, "600 K": -47, "900 K": -66}, "overlap_of_these_bands_eV": 0.88}, "ground_state": {"method": "r²SCAN", "program": "dft", "energy_above_hull_meV_per_atom": 0, "magnetic_order": "none"}, "notes_on_the_results": {"notes": ["The undoped crystal's own electrons and holes change the coefficient by 10 μV/K or more up to 10²¹ per cm³ at 300 K, up to 10²¹ at 600 K and up to 10²¹ at 900 K, and the second set's often at heavier doping and lower temperature too. Those values hang on the overlap, and on giving electrons and holes the same relaxation time. r²SCAN can close a real gap.", "The bands have an overlap of 0.88 eV, against an overlap of 0.75 eV without spin–orbit coupling. A narrow gap or an overlap can change much with the method, and these results with it.", "Within 0.3 eV of their bottom, the conduction bands have minima at a point near k = (0.41, 0, 0.16) (6 valleys). Here k is in the reciprocal axes of the conventional cell. Valleys with a barrier of under 15 meV between them count as one.", "BoltzTraP2 interpolated the bands from 585 k-points that symmetry leaves distinct, and misses further points in and around the overlap by about 4 meV.", "If the real crystal has a gap, even HSE06 may leave it too narrow or closed, since the structure was relaxed without one, which can move the bonds that set it.", "The undoped values hang on the overlap, and the coefficient above all on the assumption that electrons and holes have the same relaxation time. At 300, 600 and 900 K the two sets disagree even in its sign, so the bands alone don't settle it.", "The highest power factor is sought among the dopings of 10¹⁷ to 10²¹ per cm³ that give the coefficient the carriers' own sign, and leave the Fermi level within 0.5 eV of the overlap. At 300, 600 and 900 K it is still rising at one of those limits. At 300, 600 and 900 K its coefficient is under 100 μV/K in size, so the carriers' own conduction of heat would leave a poor thermoelectric."]}, "run_times": {"this_property": ["r²SCAN+SOC single point with band energies, 3 runs (3 atoms, 864 k-points): from 8 s (bands at 72 k-points) to 13 s (bands at 291 k-points) on 16 vCPUs (AMD EPYC), summing to 32 s.", "BoltzTraP2, band interpolation and Boltzmann transport (3 atoms, 7 bands, 585 irreducible k-points): 11 s on 4 vCPUs (AMD EPYC).", "BoltzTraP2, band interpolation and search for valleys (3 atoms, 7 bands, 585 irreducible k-points): 8 s on 4 vCPUs (AMD EPYC).", "Together these used 9.8 vCPU-minutes."]}}